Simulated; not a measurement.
{"formula": "HgIn2S4", "space_group": "Fd-3m", "property": "an insulator's quasiparticle gap, as photoemission measures it", "method": {"name": "G₀W₀, starting from the crystal as relaxed in r²SCAN", "program": "dft", "settings": {"start": "r²SCAN"}, "as_run": ["G₀W₀ from r²SCAN, by the DFT code, on the structure that r²SCAN relaxed in the DFT code, with the screening's full dependence on frequency and without spin–orbit coupling or phonons."], "by_quantity": ["band gap, least direct gap: G₀W₀ from r²SCAN"], "in_general": "One step of many-body perturbation theory corrects a starting functional's band edges for screened exchange and correlation. Excitons, phonons and spin–orbit coupling, which usually lower absorption edges, are left out. Started from r²SCAN it averaged 0.1 eV above 24 simple solids' measured gaps, and started from HSE06 0.3, scattering by 0.2. From r²SCAN, shallow filled d levels left gaps too narrow, by 1.4 eV in CuCl and 0.5 in ZnO, probably partly because our basis is incomplete. The DFT code calculates the quasiparticle levels. Our own scripts extrapolate them in plane waves and k-points, interpolate the corrections onto the crystal's denser bands, and for heavy atoms may estimate spin–orbit coupling from its effect in r²SCAN."}, "notes": ["G₀W₀ from r²SCAN, by the DFT code, on the structure that r²SCAN relaxed in the DFT code, with the screening's full dependence on frequency and without spin–orbit coupling or phonons."], "caution": "Some of these results are doubtful; see the notes after them.", "values": {"band_gap_by_G₀W₀_from_r²SCAN_in_eV": 1.49, "least_direct_gap_by_G₀W₀_from_r²SCAN_in_eV": 1.74, "excess_of_the_least_direct_gap_over_the_band_gap_by_G₀W₀_from_r²SCAN_in_eV": 0.26}, "structure": {"origin_choice": 2, "cell": {"a": 10.943}, "sites": [["Hg", "8a", 0.125, 0.125, 0.125], ["In", "16d", 0.5, 0.5, 0.5], ["S", "32e", 0.2601, 0.2601, 0.2601]], "relaxed_in": "r²SCAN", "starting_structure": "a measured one from the Crystallography Open Database"}, "notes_on_the_results": {"notes": ["Band gap by G₀W₀: 1.49 eV, indirect, from a point near k = (0.56, 0.56, 0) to Γ. The least direct gap is 1.74 eV, at Γ. Here k is in the reciprocal axes of the conventional cell.", "In r²SCAN, G₀W₀'s two edge states lie 0.93 eV apart. With bare exact exchange in place of r²SCAN's exchange and correlation they would lie 6.8 eV apart, so screening takes back 5.3 eV. The quasiparticles' weights Z are 0.75 at the top and 0.79 at the bottom.", "Convergence: 64 k-points, with the screening and the empty bands cut off at 100 eV, give an unconverged 1.43 eV. Extrapolating the mesh, from 27 and 64 points, changes that by +0.03 eV. Extrapolating the basis, by runs with harder PAW files and cutoffs of up to 260 eV on a coarser mesh, and by a remainder that is fitted to higher cutoffs in small cells, changes it by +0.03 eV. An edge lies between the mesh's points, where the correction is interpolated. The numerical error is about ±0.06 eV, mostly from the basis.", "Spin–orbit coupling changes r²SCAN's gap by under 0.02 eV."], "on_the_method": {"caveats": ["An edge lies between the mesh's points, where the correction is interpolated. The numerical error is about ±0.06 eV, mostly from the basis."], "uncertainty_of_the_calculation": {"band gap": "0.06 eV"}}}, "run_times": {"this_calculation": ["G₀W₀@r²SCAN quasiparticle energies with their ground state, 5 runs (14 atoms): from 14 s (1 k-point, 814 bands, 100 eV screening cutoff) to 46 s (3×3×3 k-mesh, 814 bands, 100 eV screening cutoff) on 4 vCPUs (Intel Xeon), summing to 2.6 min.", "G₀W₀@r²SCAN quasiparticle energies with their ground state, 2 runs (14 atoms): 27 s (1 k-point, 3,205 bands, 260 eV screening cutoff) and 31 s (4×4×4 k-mesh, 814 bands, 100 eV screening cutoff) on 16 vCPUs (Intel Xeon).", "r²SCAN single point with band energies, 3 runs (14 atoms, 4×4×4 k-mesh): from 12 s (bands at 4 k-points) to 12 s (bands at 2 k-points) on 4 vCPUs (Intel Xeon), summing to 36 s.", "r²SCAN+SOC single point with band energies (14 atoms, 4×4×4 k-mesh, with a search for the band edges over many further k-points): 11 s on 16 vCPUs (AMD EPYC).", "Together these used 31 vCPU-minutes."]}}